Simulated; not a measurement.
{"formula": "AuSnAs2", "space_group": "C2/m", "property": "orbital make-up of the electronic states", "method": {"name": "r²SCAN, with Löwdin's projections of the states", "program": "our DFT code", "known_error": "In our tests on 61 crystals, our DFT code and VASP agreed within 0.05 eV on a centre and 1 point on a share nine times in ten, but another choice of orbitals often changes a share by 10 to 60% of itself, and typically moves a centre by 0.1 eV, or by 0.3 for an early metal's d and 0.7 for a metal's p."}, "notes": ["Our DFT code projects the states on free atoms' orbitals, made orthogonal by Löwdin's method, and our own script averages over energy, so counts and shares are approximate.", "A shell's centre is the mean energy of the middle 80% of its filled states, over all its element's atoms, and its marks are the means around their 10% and 90% points. Its count includes its share of the bonds, so a formally empty shell has one too.", "Energies are from the Fermi level, and states are counted down to −12 eV, or −17 for Sn 5s, Sn 5p, As 4s and As 4p. A shell may have gaps between its marks, so its centre is a mean and needn't be a level. Weight in a distant band can pull a mark far out, and the centre too.", "Densities of states are of both spins, and are converged to about 5%, except beside narrow peaks and in dips. Those at the Fermi level are averaged over about 0.1 eV, so beside a steep edge they take in its tail.", "The rest of the states lies in shells that aren't named, such as most elements' outer s, or in no orbital, as between the atoms. Most metals' empty p shells aren't projected on, so their neighbours' counts and shares take in part of that weight.", "These states are calculated without spin–orbit coupling, which would split Au 5d and Sn 5p."], "structure": {"cell": {"a": 11.521, "b": 3.659, "c": 4.52, "beta": 108.84}, "sites": [["Au", "2a", 0, 0, 0], ["Sn", "2d", 0, 0.5, 0.5], ["As", "4i", 0.2338, 0, 0.1657]], "relaxed_in": "r²SCAN", "starting_structure": "a calculated one from the Alexandria database"}, "values": {"filled_shells": {"Au 5d": {"electrons_per_atom": 9.5, "centre_eV": -5.26, "lower_mark_eV": -6.4, "upper_mark_eV": -3.7}, "Sn 5s": {"electrons_per_atom": 1.7, "centre_eV": -6.91, "lower_mark_eV": -9.6, "upper_mark_eV": -2.0}, "Sn 5p": {"electrons_per_atom": 2.4, "centre_eV": -3.58, "lower_mark_eV": -8.3, "upper_mark_eV": -0.4}, "As 4s": {"electrons_per_atom": 1.7, "centre_eV": -11.29, "lower_mark_eV": -14.2, "upper_mark_eV": -5.1}, "As 4p": {"electrons_per_atom": 3.3, "centre_eV": -3.99, "lower_mark_eV": -8.9, "upper_mark_eV": -1.5}}, "states_at_the_fermi_level_per_eV_per_atom": 0.28, "mean_states_per_eV_per_atom_in_ranges_from_the_fermi_level": {"−1.5 to 0 eV": 0.28, "−0.3 to 0 eV": 0.27, "0 to 0.3 eV": 0.33, "0 to 1.5 eV": 0.39}, "shares_at_the_fermi_level_percent": {"Sn 5p": 55, "As 4p": 19, "Au 5d": 10, "As 4s": 5, "Sn 5s": 4, "the rest": 7}, "states_at_the_fermi_level_per_eV_per_atom_of_its_element": {"Au 5d": 0.11, "Sn 5s": 0.049, "Sn 5p": 0.63, "As 4s": 0.028, "As 4p": 0.11}}, "ground_state": {"method": "r²SCAN", "program": "our DFT code", "energy_above_hull_meV_per_atom": 11, "magnetic_order": "none"}, "notes_on_the_results": {"notes": ["Within 1.5 eV of the Fermi level the density of states, per eV and atom and averaged over about 0.1 eV, is highest (0.47) at +1.25 eV. Within 1.5 eV of the Fermi level it is lowest (0.23) at −0.45 eV."]}, "run_times": {"this_property": ["Our DFT code, r²SCAN single point with density of states (4 atoms, 800 k-points, 5,415-point k-mesh for the density of states): 27 s on 16 vCPUs (AMD EPYC)."]}}